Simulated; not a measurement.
{"series": "insertion in a surface bond, as a guest atom changes (reaction: SiH₂(g) + H* → SiH₃*; crystal: Si; face: (001)-2×1; cover of the other sites: H; at a surface Si atom)", "what_changes": "a guest atom", "about": "These values are gathered from the members' own records, and the series may have further members that aren't given here. A pair of members is compared in the methods that have both. The methods disagree on it if two put it in opposite orders, each by more than any stated margin, and it's otherwise too close to tell if one is within that margin. Signs are counted likewise. A percentage is null where the mean size is within the margin. Agreement between methods doesn't show that they're right.", "quantities": [{"quantity": "the largest rise on the whole way from the reactants to the products, any desorption included, in eV", "methods_and_checks": [{"for": ["none", "with one C atom just under the site", "with one Ge atom just under the site"], "about": "Plane-wave PAW DFT on slabs in the DFT code, with no zero-point terms. A learned potential proposed the structures, r²SCAN+rVV10 converged them, and any other method is a single point on those. This sort of step hasn't been checked against measurements. Where 17 of our saddles' energies from the gas were set against experiments, mostly for small molecules on silicon and metals, r²SCAN+rVV10 was off by 0.38 eV on average (70% of their mean size), and too low in 16. On the same structures the error was 0.30 eV (55%) in rev-vdW-DF2, 0.28 eV (51%) in RPBE. RPBE has no dispersion term, so can put a state that dispersion binds, as it does a large adsorbed molecule, far too high. The methods' agreement is therefore also counted without it. A value “on a cluster” is a hybrid's on the slab, corrected to the named method on a cluster that is cut from it, and so isn't independent of that hybrid's."}, {"for": ["with one P atom just under the site"], "about": "Plane-wave PAW DFT on slabs in the DFT code, with no zero-point terms. A learned potential proposed the structures, r²SCAN+rVV10 converged them, and any other method is a single point on those. This sort of step hasn't been checked against measurements. Where 17 of our saddles' energies from the gas were set against experiments, mostly for small molecules on silicon and metals, r²SCAN+rVV10 was off by 0.38 eV on average (70% of their mean size), and too low in 16. On the same structures the error was 0.30 eV (55%) in rev-vdW-DF2, 0.28 eV (51%) in RPBE. RPBE has no dispersion term, so can put a state that dispersion binds, as it does a large adsorbed molecule, far too high. The methods' agreement is therefore also counted without it."}], "members": [{"member": "none", "note": "No saddle was found. Its own record lists a doubt.", "r²SCAN+rVV10": 0.0}, {"member": "with one C atom just under the site", "note": "No saddle was found. Its own record lists a doubt.", "r²SCAN+rVV10": 0.0}, {"member": "with one Ge atom just under the site", "note": "No saddle was found. Its own record lists a doubt.", "r²SCAN+rVV10": 0.0}, {"member": "with one P atom just under the site", "note": "No saddle was found. Its own record lists a doubt.", "r²SCAN+rVV10": 0.0}]}, {"quantity": "the reaction energy, in eV", "methods_and_checks": [{"for": ["none", "with one C atom just under the site", "with one Ge atom just under the site"], "about": "Plane-wave PAW DFT on slabs in the DFT code, with no zero-point terms. A learned potential proposed the structures, r²SCAN+rVV10 converged them, and any other method is a single point on those. This sort of step hasn't been checked against measurements. Where 17 of our saddles' energies from the gas were set against experiments, mostly for small molecules on silicon and metals, r²SCAN+rVV10 was off by 0.38 eV on average (70% of their mean size), and too low in 16. On the same structures the error was 0.30 eV (55%) in rev-vdW-DF2, 0.28 eV (51%) in RPBE. RPBE has no dispersion term, so can put a state that dispersion binds, as it does a large adsorbed molecule, far too high. The methods' agreement is therefore also counted without it. A value “on a cluster” is a hybrid's on the slab, corrected to the named method on a cluster that is cut from it, and so isn't independent of that hybrid's."}, {"for": ["with one P atom just under the site"], "about": "Plane-wave PAW DFT on slabs in the DFT code, with no zero-point terms. A learned potential proposed the structures, r²SCAN+rVV10 converged them, and any other method is a single point on those. This sort of step hasn't been checked against measurements. Where 17 of our saddles' energies from the gas were set against experiments, mostly for small molecules on silicon and metals, r²SCAN+rVV10 was off by 0.38 eV on average (70% of their mean size), and too low in 16. On the same structures the error was 0.30 eV (55%) in rev-vdW-DF2, 0.28 eV (51%) in RPBE. RPBE has no dispersion term, so can put a state that dispersion binds, as it does a large adsorbed molecule, far too high. The methods' agreement is therefore also counted without it."}], "members": [{"member": "none", "note": "Its own record lists a doubt.", "r²SCAN+rVV10": -2.98, "CCSD(T) on a cluster": -2.74, "HSE06-D3(BJ)": -3.04, "rev-vdW-DF2": -2.75, "RPBE": -2.47, "ωB97M-V": -2.68}, {"member": "with one C atom just under the site", "note": "Its own record lists a doubt.", "r²SCAN+rVV10": -2.93, "CCSD(T) on a cluster": -2.7, "HSE06-D3(BJ)": -2.99, "rev-vdW-DF2": -2.7, "RPBE": -2.33, "ωB97M-V": -2.64}, {"member": "with one Ge atom just under the site", "note": "Its own record lists a doubt.", "r²SCAN+rVV10": -2.98, "CCSD(T) on a cluster": -2.74, "HSE06-D3(BJ)": -3.04, "rev-vdW-DF2": -2.75, "RPBE": -2.48, "ωB97M-V": -2.67}, {"member": "with one P atom just under the site", "note": "Its own record lists a doubt. The program warned of one of its states in HSE06-D3(BJ).", "r²SCAN+rVV10": -2.96, "HSE06-D3(BJ)": -3.02, "rev-vdW-DF2": -2.74, "RPBE": -2.41}], "agreement": {"margin": 0.03, "all methods but CCSD(T) on a cluster and RPBE": {"on_each_member's_sign": {"agree": 4, "disagree": 0}, "on_each_pair's_order": {"agree": 1, "disagree": 0, "too_close_to_tell": 5}}, "all methods": {"on_each_member's_sign": {"agree": 4, "disagree": 0}, "on_each_pair's_order": {"agree": 1, "disagree": 0, "too_close_to_tell": 5}}, "HSE06-D3(BJ) against r²SCAN+rVV10": {"on_each_member's_sign": {"agree": 4, "disagree": 0}, "on_each_pair's_order": {"agree": 2, "disagree": 0, "too_close_to_tell": 4}, "mean_difference": -0.06, "mean_absolute_difference_as_percent_of_the_mean_size": 2.0, "mean_absolute_difference_in_changes_between_members_as_percent_of_their_mean_size": null}, "rev-vdW-DF2 against r²SCAN+rVV10": {"on_each_member's_sign": {"agree": 4, "disagree": 0}, "on_each_pair's_order": {"agree": 2, "disagree": 0, "too_close_to_tell": 4}, "mean_difference": 0.227, "mean_absolute_difference_as_percent_of_the_mean_size": 7.7, "mean_absolute_difference_in_changes_between_members_as_percent_of_their_mean_size": null}, "ωB97M-V against r²SCAN+rVV10": {"on_each_member's_sign": {"agree": 3, "disagree": 0}, "on_each_pair's_order": {"agree": 1, "disagree": 0, "too_close_to_tell": 2}, "mean_difference": 0.3, "mean_absolute_difference_as_percent_of_the_mean_size": 10.1, "mean_absolute_difference_in_changes_between_members_as_percent_of_their_mean_size": 40.0}, "RPBE against r²SCAN+rVV10": {"on_each_member's_sign": {"agree": 4, "disagree": 0}, "on_each_pair's_order": {"agree": 2, "disagree": 0, "too_close_to_tell": 4}, "mean_difference": 0.54, "mean_absolute_difference_as_percent_of_the_mean_size": 18.2, "mean_absolute_difference_in_changes_between_members_as_percent_of_their_mean_size": null}, "CCSD(T) on a cluster against r²SCAN+rVV10": {"on_each_member's_sign": {"agree": 3, "disagree": 0}, "on_each_pair's_order": {"agree": 2, "disagree": 0, "too_close_to_tell": 1}, "mean_difference": 0.237, "mean_absolute_difference_as_percent_of_the_mean_size": 8.0, "mean_absolute_difference_in_changes_between_members_as_percent_of_their_mean_size": 20.0}}}]}